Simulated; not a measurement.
{"title": "The resistivity that dilute H adds to Al3Sc", "method": "Plane-wave PAW DFT in our DFT code, at 570 eV with a Fermi–Dirac smearing of 0.1 eV. In a small cell of 64 sites, r²SCAN relaxed each defect from one or more shaken starts with no symmetry, and the lowest end was searched for lower electronic and magnetic states in each functional but LAK, which is run without spin, and only where r²SCAN finds no moment. A moment that gains under 0.01 eV is dropped. That form, and up to two within 0.2 eV of it, were then relaxed with their symmetry held in a large cell of 216 sites at the crystal's own lattice, which chose between them. The resistivity is that of a lone defect in the infinite metal, to all orders in the large cell's self-consistent potential (on 3×3×3 k-points), and is averaged over its equivalent sites and orientations. One at.% is one defect for each 100 of the crystal's atoms. At the Sc site, a separate search in that small cell began with the guest in holes beside the empty site, or in the place of an unlike neighbour that had moved onto it. A few of its lowest new ends were further starts, and were ranked in the large cell too. One is taken if it's lower by about 0.02 eV or more. PBEsol, RPBE and LAK take the same structure, scaled to their own volume of the crystal. It's the cold, dilute limit, with no phonons, clusters or Kondo effect, and with no spin–orbit coupling unless that is named.", "our tests": "In our r²SCAN tests on about ten symmetric defects in six good metals, a denser mesh or a smearing of 0.04 eV changed the resistivity by at most 2%, and a cell of half the size by at most 4% (or 5% for one very weak scatterer). On 28 impurities' places, about twice as many fresh starts of the same kinds found nothing lower by more than about 0.01 eV, but other kinds of start often did. The functionals' spread is no bound on the error. Every guest between the sites also had a separate search, which began with it in a host atom's place. That found a lower form for about one in twelve, all in compounds, and their records give that form or tell of it. About half of all the guests between the sites also had a wider search in VASP, which led to a form lower than ours for about 4% of them, so some of the rest probably have one too. Where H, B, C, N, O, F, P, S, Cl or Ar stands for a host atom, it was also searched from farther off that site. That found a lower form or pair at about one site in five, as their records say. Other guests had that search only in a few roomy hosts. About 600 of the searched sites also had a wider search in VASP, which led to a still lower form or pair at about 4% of them, so some of the rest probably have one too.", "lab check": "This method passed its lab check on elemental metals. The main method differed from the measured residual resistivities of 67 solutes and vacancies, in 12 elemental metals, by 30% on average, where our limit for passing is 35%. The 6 vacancies were off by a factor of 1.6 on average (5 too high), and the 12 solutes in cobalt by a factor of 1.6 on average (11 too low). The worst was a magnetic solute, too low by a factor of 4.9 in r²SCAN, but within a quarter in three other functionals. The main method differed from 6 less certain values, among them Ru's only two, by a factor of 2.3 on average. We found no measurement for Rh, Ir or a compound.", "host": {"formula": "Al3Sc", "structure": "L12", "space group": "Pm-3m (221)", "a, b and c in r²SCAN, Å": [4.087, 4.087, 4.087]}, "defects": [{"defect": "H between the sites", "the added resistivity in the dilute limit, in µΩ·cm per at.%, as a mean over directions": {"r²SCAN": 2.11, "PBEsol": 1.98, "RPBE": 2.2, "LAK": 2.21}, "the methods' range, as % of their mean": 11, "that resistivity from the small cell, in r²SCAN": {"relaxed": 2.05}, "the relaxed defect, in r²SCAN": {"nearest atoms' distances from it, Å (and those of their sites in the perfect crystal)": ["2 Al at 1.82 (1.68)", "2 Sc at 2.07 (2.13)"], "largest move of a host atom, Å": 0.14, "swelling of the crystal at a fixed number of sites, Å³, from the stress": 2.9, "Bader charge, e": -1.11, "host atoms' median Bader charges, e": {"Sc": 1.26, "Al": -0.42}}, "search": {"starts": 7, "of which ended in this form": 2, "next lowest ends, in r²SCAN": [{"eV higher, in the large cell": 0.01, "nearest atoms": {"Al": 3, "Sc": 1}, "shortest distance, Å": 1.84}, {"eV higher, in the small cell": 0.33, "nearest atoms": {"Al": 6}, "shortest distance, Å": 2.02}]}, "doubts": ["Some of these results are doubtful; see the notes after them."], "notes_on_the_results": {"doubts": ["Another form lies within 0.04 eV, and may be the real one."]}}, {"defect": "H in a hole 2.0 Å from a vacancy on the Sc site", "the added resistivity in the dilute limit, in µΩ·cm per at.%, as a mean over directions": {"r²SCAN": 12.9, "PBEsol": 12.9, "RPBE": 12.5, "LAK": 12.7}, "the methods' range, as % of their mean": 3, "that resistivity from the small cell, in r²SCAN": {"relaxed": 12.9, "with the host's atoms left on their sites": 13.2}, "the relaxed defect, in r²SCAN": {"nearest atoms' distances from it, Å (and those of their sites in the perfect crystal)": ["1 Sc at 2.01 (2.05)", "2 Al at 2.05 (2.04)", "2 Al at 2.07 (2.05)"], "largest move of a host atom, Å": 0.07, "distance from the site's middle, Å": 2.03, "swelling of the crystal at a fixed number of sites, Å³, from the stress": -5.1, "Bader charge, e": -1.21, "host atoms' median Bader charges, e": {"Sc": 1.26, "Al": -0.42}}, "search": {"starts": 7, "of which ended in this form": 1, "next lowest ends, in r²SCAN": [{"eV higher, in the large cell": 0.06, "nearest atoms": {"Al": 3}, "shortest distance, Å": 1.78}]}}, {"defect": "H bound to a vacancy on the Al site", "the added resistivity in the dilute limit, in µΩ·cm per at.%, as a mean over directions": {"r²SCAN": 10.2, "PBEsol": 9.67, "RPBE": 9.7, "LAK": 10.4}, "the methods' range, as % of their mean": 7, "that resistivity from the small cell, in r²SCAN": {"relaxed": 10.2, "with the host's atoms left on their sites": 9.94}, "the relaxed defect, in r²SCAN": {"nearest atoms' distances from it, Å (and those of their sites in the perfect crystal)": ["1 Al at 1.78 (1.72)", "2 Sc at 2.12 (2.20)"], "largest move of a host atom, Å": 0.08, "distance from the site's middle, Å": 1.44, "swelling of the crystal at a fixed number of sites, Å³, from the stress": -0.7, "Bader charge, e": -0.82, "host atoms' median Bader charges, e": {"Sc": 1.26, "Al": -0.42}}, "search": {"starts": 6, "of which ended in this form": 3, "next lowest ends, in r²SCAN": [{"eV higher, in the large cell": 0.07, "nearest atoms": {"Al": 2, "Sc": 1}, "shortest distance, Å": 1.85}, {"eV higher, in the small cell": 1.59, "nearest atoms": {"Al": 2, "Sc": 3}, "shortest distance, Å": 1.9}]}}], "where it sits": {"about": "Each place's energy over the lowest one's, in eV, with any host atom that it replaces returned to the crystal. Vibrations are left out, and this doesn't say how much dissolves. The energies depend on the host's chemical potentials, and are given at the two outer bounds, where one of its own point defects costs nothing. A compound that forms a second phase first can stop an eV or more short of either. A functional is left out if those defects lack it, or if in it they would form by themselves. A place that is lowest at both bounds is lowest at any composition, and otherwise these don't settle it.", "at the bound that is rich in Al": {"between the sites": {"r²SCAN": 0.14, "PBEsol": 0.15, "RPBE": 0.12}, "in a hole 2.0 Å from a vacancy on the Sc site": {"r²SCAN": 0.0, "PBEsol": 0.0, "RPBE": 0.0}, "bound to a vacancy on the Al site": {"r²SCAN": 1.18, "PBEsol": 1.27, "RPBE": 0.99}}, "at the bound that is rich in Sc": {"between the sites": {"r²SCAN": 0.0, "PBEsol": 0.0, "RPBE": 0.0}, "in a hole 2.0 Å from a vacancy on the Sc site": {"r²SCAN": 2.46, "PBEsol": 2.38, "RPBE": 2.11}, "bound to a vacancy on the Al site": {"r²SCAN": 0.17, "PBEsol": 0.27, "RPBE": 0.12}}, "halfway between those": {"between the sites": {"r²SCAN": 0.0, "PBEsol": 0.0, "RPBE": 0.0}, "in a hole 2.0 Å from a vacancy on the Sc site": {"r²SCAN": 1.16, "PBEsol": 1.11, "RPBE": 0.99}, "bound to a vacancy on the Al site": {"r²SCAN": 0.61, "PBEsol": 0.7, "RPBE": 0.5}}}, "series": ["The resistivity of H between the sites in conductors for wiring", "The resistivity of foreign atoms between the sites of Al3Sc", "The resistivity of H in place of an atom in conductors for wiring", "The resistivity of foreign atoms on the Sc site of Al3Sc", "The resistivity of foreign atoms on the Al site of Al3Sc"], "structures, in r²SCAN": {"crystal": {"primitive vectors, Å": [[4.0871, 0.0, 0.0], [0.0, 4.0871, 0.0], [0.0, 0.0, 4.0871]], "atoms, Å": ["Sc 0 0 0", "Al 0 2.0435 2.0435", "Al 2.0435 0 2.0435", "Al 2.0435 2.0435 0"], "supercell, in primitive vectors": [[3, 0, 3], [0, 3, 3], [-3, 0, 3]]}, "H between the sites": {"place in the crystal, Å": [0.419, 0.419, 2.044], "nearest atoms, from there": ["H 0 0 0", "Al -0.489 1.748 0", "Al 1.748 -0.489 0", "Sc -0.406 -0.406 -1.987", "Sc -0.406 -0.406 1.987", "Al -0.438 -2.522 0", "Al -2.522 -0.438 0", "Al 1.642 1.642 -2.058", "Al 1.642 1.642 2.058", "Al -2.472 1.626 2.043", "Al 1.626 -2.472 -2.043", "Al 1.626 -2.472 2.043", "Al -2.472 1.626 -2.043", "Al 3.668 1.636 0", "Al 1.636 3.668 0", "Al -2.463 -2.463 -2.044", "Al -2.463 -2.463 2.044", "Sc 3.67 -0.419 -2.05", "Sc -0.419 3.67 2.05", "Sc -0.419 3.67 -2.05", "Sc 3.67 -0.419 2.05", "Al -0.419 1.621 4.085", "Al 1.621 -0.419 4.085", "Al -0.419 1.621 -4.085", "Al 1.621 -0.419 -4.085", "Al 3.699 -2.484 0", "Al -2.484 3.699 0"]}, "H in a hole 2.0 Å from a vacancy on the Sc site": {"place of the site that lost its atom, Å": [0.0, 0.0, 0.0], "nearest atoms, from there": ["H -2.034 -0.008 0.008", "Al -0.001 1.993 -1.993", "Al -0.001 1.993 1.993", "Al -0.001 -1.993 -1.993", "Al -0.001 -1.993 1.993", "Al 1.995 0 1.993", "Al 1.995 1.993 0", "Al 1.995 0 -1.993", "Al 1.995 -1.993 0", "Al -2.001 0.001 -2.057", "Al -2.001 2.057 -0.001", "Al -2.001 -2.058 -0.001", "Al -2.001 0.001 2.058", "Sc -4.046 0 0", "Sc 0.001 0 4.092", "Sc 0.001 0 -4.092", "Sc 0.001 4.092 0", "Sc 0.001 -4.092 0", "Sc 4.096 0 0"]}, "H bound to a vacancy on the Al site": {"place in the crystal, Å": [0.0, 2.044, 2.044], "nearest atoms, from there": ["H 0.459 1.364 0", "Sc 0.016 2.03 1.962", "Sc 0.016 2.03 -1.962", "Al 2.032 -2.007 0", "Al -2.028 -2.014 0", "Al -2.038 -0.005 2.016", "Al -2.038 -0.005 -2.016", "Sc 0.003 -2.05 -2.05", "Sc 0.003 -2.05 2.05", "Al -2.074 2.041 0", "Al 2.06 -0.026 -2.058", "Al 2.06 -0.026 2.058", "Al 2.099 2.053 0", "Al -0.003 0.006 4.041", "Al -0.003 0.006 -4.041", "Al 0.001 -4.054 0", "Al 4.103 -0.012 0", "Al -4.118 -0.002 0", "Al -0.019 4.147 0", "Al -2.037 2.04 -4.069", "Al -2.037 2.04 4.069", "Al 2.039 2.045 4.075", "Al 2.039 2.045 -4.075", "Al 2.035 4.086 2.028", "Al 2.035 4.086 -2.028"]}}, "run_times": ["r²SCAN relaxation of the perfect crystal in our DFT code (4 atoms): 6 s on 8 vCPUs (AMD EPYC).", "r²SCAN relaxations from several starts, without symmetry, in our DFT code, 4 runs (64 to 65 atoms): 170 to 1,289 s each on 16 vCPUs (AMD EPYC).", "r²SCAN relaxation in our DFT code, 6 runs (216 to 217 atoms): 206 to 567 s each on 16 vCPUs (AMD EPYC).", "r²SCAN search for lower electronic states in our DFT code, 3 runs (64 to 65 atoms): 200 to 346 s each on 16 vCPUs (AMD EPYC).", "PBEsol stresses of the perfect crystal, for its volume, in our DFT code (4 atoms): 9 s on 8 vCPUs (AMD EPYC).", "PBEsol search for lower electronic states in our DFT code, 3 runs (64 to 65 atoms): 86 to 136 s each on 16 vCPUs (AMD EPYC).", "RPBE stresses of the perfect crystal, for its volume, in our DFT code (4 atoms): 8 s on 8 vCPUs (AMD EPYC).", "RPBE search for lower electronic states in our DFT code, 3 runs (64 to 65 atoms): 133 to 221 s each on 16 vCPUs (AMD EPYC).", "r²SCAN residual resistivity in our DFT code, 8 runs (64 to 217 atoms): 51 to 556 s each on 16 vCPUs (AMD EPYC).", "PBEsol residual resistivity in our DFT code, 3 runs (216 to 217 atoms): 334 to 419 s each on 16 vCPUs (AMD EPYC, Intel Xeon).", "RPBE residual resistivity in our DFT code, 3 runs (216 to 217 atoms): 291 to 453 s each on 16 vCPUs (AMD EPYC).", "LAK stresses of the perfect crystal, for its volume, in our DFT code (4 atoms): 9 s on 8 vCPUs (AMD EPYC).", "LAK residual resistivity in our DFT code, 3 runs (216 to 217 atoms): 369 to 518 s each on 16 vCPUs (AMD EPYC).", "r²SCAN single point on the perfect supercell in our DFT code, 2 runs (64 to 216 atoms): 6 to 13 s each on 16 vCPUs (AMD EPYC).", "PBEsol single point on the perfect supercell in our DFT code (216 atoms): 13 s on 16 vCPUs (AMD EPYC).", "RPBE single point on the perfect supercell in our DFT code (216 atoms): 12 s on 16 vCPUs (AMD EPYC).", "r²SCAN stresses of the perfect crystal, for its volume, in our DFT code (4 atoms): 10 s on 8 vCPUs (AMD EPYC)."]}